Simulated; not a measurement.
{"formula": "C2H8Cl2CuN4", "space_group": "C2/c", "property": "magnetic ground state among collinear orders", "method": {"name": "r²SCAN+rVV10", "program": "dft", "known_error": "On insulators without a U in our tests, it told rightly whether a magnet has a net moment or is an antiferromagnet in 124 of 135, missed measured ordered moments by 0.4 μB on average, and gave an order to 9 of 22 that really have none. Its competing phases and elements may have used any of our builds. Put on one zero, their energies agreed within 0.13 meV per atom in nine of ten, but about one magnetic run in fifty ended in another state."}, "notes": ["The moments are spins alone, and a site's is that within a sphere whose radius is about 0.4 of its atom's shortest bond.", "A label such as Cl1 counts that element's sites, in the structure's order.", "r²SCAN makes azides too stable beside N₂. So an azide can seem stable though the real one would release energy by giving off N₂.", "r²SCAN binds monovalent Cu in halides too weakly against divalent Cu and the metal, by 0.3 to 0.5 eV for each Cu atom in our tests against measurement. So it makes the real CuCl, CuBr and CuI unstable, and halides with less Cu too stable.", "Without a U, the gap in r²SCAN+rVV10 of a compound with moments on an open d shell can be several times too narrow."], "caution": "Some of these results are doubtful; see the notes after them.", "structure": {"cell": {"a": 14.855, "b": 10.998, "c": 10.571, "beta": 120.42}, "sites": [["Cu", "8f", 0.0349, 0.1067, 0.4346], ["C", "8f", 0.1516, 0.4791, 0.8155], ["C", "8f", 0.235, 0.3637, 0.2401], ["N", "8f", 0.0425, 0.0746, 0.9604], ["N", "8f", 0.0827, 0.148, 0.9189], ["N", "8f", 0.1212, 0.2165, 0.8801], ["N", "8f", 0.1752, 0.3902, 0.3142], ["H", "8f", 0.1051, 0.469, 0.8678], ["H", "8f", 0.1088, 0.4455, 0.7033], ["H", "8f", 0.1063, 0.3419, 0.2621], ["H", "8f", 0.1871, 0.3881, 0.1249], ["H", "8f", 0.1938, 0.0822, 0.7096], ["H", "8f", 0.2248, 0.4299, 0.8777], ["H", "8f", 0.2159, 0.3598, 0.4208], ["H", "8f", 0.2538, 0.2674, 0.2516], ["Cl", "8f", 0.0385, 0.31, 0.4629], ["Cl", "8f", 0.1441, 0.1049, 0.3439]], "relaxed_in": "r²SCAN+rVV10", "starting_structure": "a measured one from the Crystallography Open Database"}, "values": {"magnetic_order": "antiferromagnetic", "kind_of_order_is_decided_in_this_method": true, "net_moment_μB_per_formula_unit": 0.0, "site_moments_μB": {"Cu": [0.56, -0.56], "Cl1": [0.07, -0.07], "Cl2": [0.07, -0.07]}, "list_of_orders": [{"order": "spins opposed in all of the Cu–Cu pairs at 3.10 Å, all at 3.53 Å and all at 6.63 Å", "energy_meV_per_magnetic_atom": -13.8}, {"order": "the ground state's order (spins opposed in all of the Cu–Cu pairs at 3.10 Å, none at 3.53 Å and all at 6.63 Å)", "energy_meV_per_magnetic_atom": -13.8}, {"order": "spins opposed in all of the Cu–Cu pairs at 3.10 Å, all at 3.53 Å and none at 6.63 Å", "energy_meV_per_magnetic_atom": -13.7}, {"order": "spins opposed in all of the Cu–Cu pairs at 3.10 Å, none at 3.53 Å and none at 6.63 Å", "energy_meV_per_magnetic_atom": -13.7}, {"order": "parallel spins", "energy_meV_per_magnetic_atom": 0}]}, "ground_state": {"method": "r²SCAN+rVV10", "program": "dft", "energy_above_hull_meV_per_atom": 278}, "notes_on_the_results": {"notes": ["By their coarse meshes of k-points, the list's energies can be several meV off.", "Its volume ends 6% smaller than in the measured structure from which it began. The calculation leaves out thermal and zero-point expansion.", "Spins are opposed in all of the Cu–Cu pairs at 3.15 Å and in none at 3.50 Å. The spins form alternating (010) layers, 2.4 to 3.2 Å apart.", "This is the lowest state found from ten collinear starts. The list's distances and energies, per Cu, are from rougher runs with fewer k-points, on the structure relaxed from parallel spins. With the two compared states relaxed and with the full k-points, this state lies 18.7 meV per Cu below parallel spins. The list leaves out further states, from −6.9 up."]}}